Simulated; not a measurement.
{"formula": "K2B12F12·4H2O", "space_group": "P-1", "property": "effective masses", "method": {"name": "r²SCAN without spin–orbit coupling or phonons, as the bare bands' conductivity masses, averaged over each edge's carriers at 300 K", "program": "The DFT code and BoltzTraP2 26.3.1", "known_error": "We have no test on bands as narrow as its holes', whose masses depend strongly on the functional, and whose real carriers often hop as small polarons, while in our tests the electrons' masses of 12 semiconductors were 8% off HSE06's."}, "notes": ["A carrier's mass is the harmonic mean over directions.", "The distance to the next band is the least at one k-point, among the states within 0.1 eV of the edge.", "A density-of-states mass gives the effective density of states at 300 K, and can lie under the conductivity mass where a band isn't parabolic.", "Values are capped at 50 mₑ. A heavier mass is only rough, and the interpolation's noise can make it far too light.", "Coordinates of k are in the reciprocal axes of the conventional cell.", "The remaining notes are on the crystal's structure and ground state.", "The gap in r²SCAN is typically 20 to 30% too narrow, by our tests."], "caution": "The crystal's structure or ground state is in some doubt; see the notes after the results.", "values": {"electron_mass_mₑ": 0.81, "electron_masses_by_direction_mₑ": {"at 4° from [111]": 0.7, "at 12° from [1−10]": 0.85, "at 16° from [11−1]": 0.93}, "electron_density_of_states_mass_mₑ": 0.79, "effective_density_of_conduction_states_at_300_K_per_cm3": 1.8e+19, "conduction_bottom_at": "Γ", "distance_to_the_next_conduction_band_eV": 0.47, "hole_mass_mₑ": "over 50", "hole_masses_by_direction_mₑ": {"at 20° from the normal to the ac plane": "over 50", "at 14° from the normal to the bc plane": "over 50", "at 19° from c": "over 50"}, "hole_density_of_states_mass_mₑ": 25, "effective_density_of_valence_states_at_300_K_per_cm3": 3.1e+21, "valence_top_at": "zone-boundary point k = (0, 0.5, −0.5)", "distance_to_the_next_valence_band_eV": 0.01}, "structure": {"cell": {"a": 8.258, "b": 8.464, "c": 13.037, "alpha": 99.85, "beta": 103.02, "gamma": 103.89}, "sites": [["K", "2i", 0.0352, 0.3482, 0.3663], ["K", "2i", 0.4155, 0.1582, 0.1121], ["H", "2i", 0.0231, 0.0015, 0.1843], ["H", "2i", 0.0324, 0.0579, 0.7216], ["H", "2i", 0.0826, 0.3122, 0.6087], ["H", "2i", 0.2476, 0.4587, 0.6314], ["H", "2i", 0.2714, 0.0261, 0.8442], ["H", "2i", 0.4494, 0.1525, 0.8666], ["H", "2i", 0.4614, 0.4248, 0.3358], ["H", "2i", 0.5104, 0.4581, 0.7399], ["B", "2i", 0.0128, 0.5976, 0.1295], ["B", "2i", 0.0707, 0.4075, 0.0991], ["B", "2i", 0.0629, 0.714, 0.0324], ["B", "2i", 0.1556, 0.4079, 0.9851], ["B", "2i", 0.1511, 0.5966, 0.9433], ["B", "2i", 0.2036, 0.5983, 0.085], ["B", "2i", 0.2795, 0.9552, 0.4595], ["B", "2i", 0.3867, 0.7991, 0.4278], ["B", "2i", 0.406, 0.9732, 0.365], ["B", "2i", 0.3875, 0.8773, 0.565], ["B", "2i", 0.4196, 0.1547, 0.4637], ["B", "2i", 0.4071, 0.0961, 0.5879], ["O", "2i", 0.0437, 0.978, 0.7656], ["O", "2i", 0.127, 0.4136, 0.5869], ["O", "2i", 0.3923, 0.0535, 0.8865], ["O", "2i", 0.4742, 0.5491, 0.7156], ["F", "2i", 0.0155, 0.6747, 0.2319], ["F", "2i", 0.1316, 0.3274, 0.1775], ["F", "2i", 0.1003, 0.9208, 0.4293], ["F", "2i", 0.1054, 0.8877, 0.0542], ["F", "2i", 0.2841, 0.3326, 0.9762], ["F", "2i", 0.2713, 0.673, 0.8953], ["F", "2i", 0.2991, 0.6338, 0.375], ["F", "2i", 0.3324, 0.9647, 0.2573], ["F", "2i", 0.2963, 0.7776, 0.6191], ["F", "2i", 0.3283, 0.1687, 0.6578], ["F", "2i", 0.3561, 0.2814, 0.4307], ["F", "2i", 0.3715, 0.6663, 0.1524]], "relaxed_in": "r²SCAN", "starting_structure": "a measured one from the Crystallography Open Database"}, "ground_state": {"method": "r²SCAN", "program": "dft", "energy_above_hull_meV_per_atom": 241, "magnetic_order": "none"}, "notes_on_the_results": {"notes": ["The valence band comes within 0.02 eV of its top at Γ too.", "Holes, whose edge lies at the zone-boundary point k = (0, 0.5, −0.5): 350 mₑ at 20° from the normal to the ac plane, 390 at 14° from the normal to the bc plane and 860 at 19° from c, with a harmonic mean of 460. Their band comes within 0.02 eV of that edge at Γ, where the gap counts as direct. Their density-of-states mass, with all bands and valleys, is 25.0 mₑ. At the edge's own wavevector, the next band lies 0.03 eV lower. Among the states within 0.1 eV of the edge, that vertical distance falls to about 0.01 eV.", "The remaining notes are on the crystal's structure and ground state.", "The crystal's relaxation moved far from the starting structure."]}, "run_times": {"this_property": ["r²SCAN single point with band energies, 5 runs (76 atoms, 18 k-points): from 42 s (bands at 38 k-points) to 3.3 min (bands at 320 k-points) on 16 vCPUs (Intel Xeon), summing to 10 min.", "BoltzTraP2, band interpolation and Boltzmann transport (76 atoms, 10 bands, 472 irreducible k-points): 4 s on 4 vCPUs (Intel Xeon).", "Together these used 2.7 vCPU-hours."]}}